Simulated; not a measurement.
{"formula": "Ba2BiSbO6", "space_group": "Fm-3m", "property": "band gap under pressure", "method": {"name": "r²SCAN, from cells of slightly less and more volume with the shape and atoms relaxed, at 0 K", "program": "dft", "known_error": "In our tests of r²SCAN on nine mostly stiff crystals without moments, the gap's dE/d ln V was on average 1.0 eV from the measured one and its dE/dP 7 meV per GPa, though a soft crystal's error per GPa can be many times that."}, "notes": ["The slopes leave out spin–orbit coupling, which can change them.", "The remaining notes are on the crystal's structure and ground state.", "A measured crystal that otherwise matches it is reported with a distortion to a lower symmetry, which the calculated one lacks.", "A real form can lie above another if it is made at high pressure or temperature. DFT can also misrank two forms, as r²SCAN puts rutile above anatase, and hcp Co above bcc.", "With spin–orbit coupling a gap in r²SCAN is usually too narrow, so it needn't be nearer the real one than the gap without."], "caution": "The crystal's structure or ground state is in some doubt; see the notes after the results.", "values": {"gap_slope_with_pressure_meV_per_GPa": 13.3, "gap_slope_with_log_volume_eV": -1.79, "least_direct_gap_slope_with_log_volume_eV": -3.32, "hydrostatic_bulk_modulus_GPa": 134}, "structure": {"cell": {"a": 8.578}, "sites": [["Ba", "8c", 0.25, 0.25, 0.25], ["Bi", "4a", 0, 0, 0], ["Sb", "4b", 0.5, 0.5, 0.5], ["O", "24e", 0.2678, 0, 0]], "relaxed_in": "r²SCAN", "starting_structure": "a calculated one from the Materials Project"}, "ground_state": {"method": "r²SCAN", "program": "dft", "energy_above_hull_meV_per_atom": 7, "band_gap_eV": 2.21, "band_gap_with_spin_orbit_eV": 1.94, "magnetic_order": "none"}, "notes_on_the_results": {"notes": ["With 2% less and more volume (steps of 0.02 in ln V), and the shape and atoms relaxed, the pressure changes by +2.82 and −2.56 GPa, which is a bulk modulus of 134 GPa.", "The r²SCAN gap changes by +34 meV when squeezed and by −37 meV when stretched, so dE/d ln V is −1.79 eV and dE/dP is 13.3 meV per GPa.", "The least direct gap changes by +63 meV when squeezed and by −70 meV when stretched, so its dE/d ln V is −3.32 eV and its dE/dP is 24.7 meV per GPa.", "The remaining notes are on the crystal's structure and ground state.", "The crystal lies 7 meV per atom above another structure of this formula, a measured one (COD 2100574) in space group R-3.", "Without spin–orbit coupling, a wide gap in r²SCAN of an oxide of Bi is typically within about 10% of the measured edge of absorption."]}, "run_times": {"this_property": ["r²SCAN relaxation in a fixed cell, 3 runs (10 atoms, 6×6×6 k-mesh): from 8 s (1 step) to 10 s (2 steps) on 4 vCPUs (AMD EPYC), summing to 28 s.", "r²SCAN single point with band energies, 3 runs (10 atoms, 4×4×4 k-mesh, bands at 23 k-points): 7 s each on 4 vCPUs (AMD EPYC), summing to 21 s.", "Together these used 3.3 vCPU-minutes."]}}